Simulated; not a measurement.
{"formula": "NH4Al(BH4)4", "space_group": "Fddd", "property": "Bader charges", "method": {"name": "r²SCAN+rVV10, with Bader's analysis of the density", "program": "our DFT code", "known_error": "In our tests on over 100 crystals, our DFT code's and VASP's mean charges of an element differed by 0.01 e in the median, and by about 0.3 e at most, in perchlorates, where our DFT code's match a calculation with all the electrons."}, "notes": ["Sites are numbered by element in the order of the structure's list, and are given only where an element's atoms differ by 0.05 e or more.", "A Bader charge is not an oxidation state: in a salt it's usually smaller, and in an alloy it also counts how the atoms share the space.", "Our own script averages the atoms' charges, and gives any maximum of the density on a bond between two like atoms of a non-metal or metalloid to those atoms.", "The remaining notes are on the crystal's structure and ground state.", "In a crystal of molecules, the gap in r²SCAN+rVV10 was typically 35 to 45% narrower than by G₀W₀ in our tests."], "structure": {"origin_choice": 2, "cell": {"a": 9.834, "b": 11.232, "c": 15.732}, "sites": [["N", "8a", 0.125, 0.125, 0.125], ["H", "32h", 0.0207, 0.0464, 0.7927], ["H", "32h", 0.0132, 0.3405, 0.7987], ["H", "32h", 0.0549, -0.0095, 0.676], ["H", "32h", 0.0655, 0.0716, 0.1628], ["H", "32h", 0.1352, 0.2708, 0.9561], ["Al", "8b", 0.125, 0.125, 0.625], ["B", "32h", 0.0211, 0.3031, 0.9708]], "relaxed_in": "r²SCAN+rVV10", "starting_structure": "a measured one from the Crystallography Open Database"}, "values": {"mean_charges_e": {"N": -1.16, "H": -0.42, "Al": 2.46, "B": 1.8}, "charges_of_unlike_sites_e": {"H1": -0.62, "H2": -0.69, "H3": -0.7, "H4": 0.49, "H5": -0.61}, "mean_basin_volumes_Å3": {"N": 16.2, "H": 9.0, "Al": 4.0, "B": 3.7}}, "ground_state": {"method": "r²SCAN+rVV10", "program": "our DFT code", "energy_above_hull_meV_per_atom": 6, "magnetic_order": "none"}, "notes_on_the_results": {"notes": ["The remaining notes are on the crystal's structure and ground state.", "Its volume ends 7% smaller and its cell's b ends 11% shorter than in the measured structure from which it began. The calculation leaves out thermal and zero-point expansion."]}, "run_times": {"this_property": ["Our DFT code, r²SCAN+rVV10 single point with Bader charges (52 atoms, 96 k-points): 26 s on 16 vCPUs (AMD EPYC)."]}}